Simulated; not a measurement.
{"formula": "NaInO2", "space_group": "R-3m", "property": "spin–orbit splittings at the band edges", "method": {"name": "r²SCAN with spin–orbit coupling", "program": "dft", "known_error": "In our tests on 11 semiconductors with no atom heavier than tellurium, r²SCAN's split-off energies were typically 5% under the measured ones (in Carrier and Wei, arXiv:cond-mat/0403409), while its gaps are usually too narrow, and its spin splittings have had only one test against measurement (Sakano et al., arXiv:1205.3005)."}, "notes": ["The bands, and so the gap, were made self-consistent with spin–orbit coupling, with no atom moved.", "The crystal has an inversion, which with time reversal keeps every level twofold, so no band's spins are split.", "Coordinates of k are in the reciprocal axes of the conventional cell.", "The remaining notes are on the crystal's structure and ground state.", "The gap in r²SCAN is typically 20 to 30% too narrow, by our tests."], "caution": "The crystal's structure or ground state is in some doubt; see the notes after the results.", "values": {"r²SCAN_gap_without_the_coupling_eV": 2.69, "r²SCAN_gap_with_the_coupling_eV": 2.69, "valence_top_at": "zone-boundary point k = (0, 0, 1.5)", "conduction_bottom_at": "Γ", "valence_spin_splitting_meV": 0, "valence_spin_splitting_coefficient_α_eV_Å": 0, "conduction_spin_splitting_meV": 0, "conduction_spin_splitting_coefficient_α_eV_Å": 0}, "measured": ["Measured: band gap 3.9 eV (rhombohedral delafossite, powder, diffuse reflectance spectroscopy).", "Measured: band gap 3.9 eV (powder)."], "structure": {"cell": {"a": 3.241, "c": 16.317}, "sites": [["Na", "3a", 0, 0, 0], ["In", "3b", 0, 0, 0.5], ["O", "6c", 0, 0, 0.2381]], "relaxed_in": "r²SCAN", "starting_structure": "a calculated one from the Materials Project"}, "ground_state": {"method": "r²SCAN", "program": "dft", "energy_above_hull_meV_per_atom": 0, "magnetic_order": "none"}, "notes_on_the_results": {"notes": ["Without the coupling, neither edge is a threefold level that lies clear of the other bands, so no split-off energy is given.", "The remaining notes are on the crystal's structure and ground state.", "Learned potentials relaxed some other structures of this formula and put them higher, and DFT didn't calculate them, so one may still be lower."]}, "run_times": {"this_property": ["r²SCAN+SOC single point with band energies (4 atoms, 196 k-points, with a search for the band edges over many further k-points): 8 s on 4 vCPUs (AMD EPYC)."]}}